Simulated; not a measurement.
{"formula": "LaCu2GeN", "space_group": "Cmcm", "property": "Bader charges", "method": {"name": "r²SCAN, with Bader's analysis of the density", "program": "our DFT code", "known_error": "In our tests on over 100 crystals, our DFT code's and VASP's mean charges of an element differed by 0.01 e in the median, and by about 0.3 e at most, in perchlorates, where our DFT code's match a calculation with all the electrons."}, "notes": ["A Bader charge is not an oxidation state: in a salt it's usually smaller, and in an alloy it also counts how the atoms share the space.", "Our own script averages the atoms' charges, and gives any maximum of the density on a bond between two like atoms of a non-metal or metalloid to those atoms.", "Electrons between the atoms, as in an electride, count as an atom's unless the density has a maximum there."], "values": {"mean_charges_e": {"La": 1.75, "Cu": 0.13, "Ge": -0.45, "N": -1.56}, "mean_basin_volumes_Å3": {"La": 19.4, "Cu": 13.2, "Ge": 18.8, "N": 13.1}}, "structure": {"cell": {"a": 3.731, "b": 11.819, "c": 7.045}, "sites": [["La", "4c", 0, 0.4608, 0.25], ["Cu", "8f", 0, 0.1651, 0.0571], ["Ge", "4c", 0, 0.7337, 0.25], ["N", "4a", 0, 0, 0]], "relaxed_in": "r²SCAN", "starting_structure": "a calculated one from the Alexandria database"}, "ground_state": {"method": "r²SCAN", "program": "our DFT code", "energy_above_hull_meV_per_atom": 108, "magnetic_order": "none"}, "run_times": {"this_property": ["Our DFT code, r²SCAN single point with Bader charges (10 atoms, 540 k-points): 67 s on 4 vCPUs (Intel Xeon)."]}}